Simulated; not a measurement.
{"formula": "CaMnGe", "space_group": "P4/nmm", "property": "lattice thermal conductivity", "of": {"temperature_K": 300}, "method": {"name": "the phonons' Boltzmann equation with three-phonon, four-phonon and isotope scattering but none by spins, and wave-like tunnelling between branches, on forces from r²SCAN", "program": "The DFT code, phono3py 4.13 and FourPhonon 1.3, with our own scripts for the force constants", "known_error": "In our test of r²SCAN near 300 K on 44 crystals that are bonded in three dimensions, it lay typically 13% above single crystals' measured values and 50% above polycrystals', and one in ten was off by a factor of 2. None of those was a metal or a magnet, or held hydrogen."}, "notes": ["The conductivity is a mean over directions, for the perfect lattice as it is at 0 K, whether or not that survives to this temperature.", "The force constants were fitted to the forces in 54 randomly displaced supercells, without the long-range forces of Born charges, for which the crystal's gap in r²SCAN is too narrow.", "The forces are those of the antiferromagnetic state that was calculated, at 0 K. Heat that the spins carry is left out, and so is their scattering of phonons. That scattering would lower the lattice's part, above all where the spins are disordered. In our test at 300 K, MnF₂, MnO and MnTe, and NiO and Fe₂O₃ with a U, came out at 0.7 to 1.4 times their measured conductivities, but Cr₂O₃ at 3.4 times.", "The strongest bonds set the cubic forces' share, which says little of a loosely held atom.", "The carriers' medians are weighted by the heat that each mode carries, and that of the free path needn't be the product of the other two. These medians follow whichever modes still carry the heat, so more scattering can raise them.", "Branches are counted from the lowest at each wavevector.", "The phonons' mesh has 2,025 wavevectors, and a listed mode's share of the heat is that of all its equivalent wavevectors together. The modes nearest Γ also stand for the longer waves that the mesh misses, so their shares, and those of the lowest frequencies, depend on the mesh.", "Tunnelling between branches is in the conductivity, and is left out of the shares of the heat and of the medians.", "The grains' walls are taken to scatter every phonon. The values by axis within one grain have the bulk crystal's tunnelling.", "The heat capacity and the diffusivity too are the vibrations' alone.", "Wavevectors q are in the reciprocal axes of the conventional cell.", "The remaining notes are on the crystal's structure and ground state.", "r²SCAN can choose the wrong magnetic order, or give one to a crystal that really has none."], "caution": "The crystal's structure or ground state is in some doubt; see the notes after the results.", "structure": {"origin_choice": 2, "cell": {"a": 4.24, "c": 7.129}, "sites": [["Ca", "2c", 0.25, 0.25, 0.3333], ["Mn", "2a", 0.75, 0.25, 0], ["Ge", "2c", 0.25, 0.25, 0.782]], "relaxed_in": "r²SCAN", "starting_structure": "a measured one from the Crystallography Open Database"}, "values": {"conductivity_W_per_m_K": 6.7, "conductivity_by_axis_W_per_m_K": {"a": 7.8, "b": 7.8, "c": 4.7}, "isotopically_pure_conductivity_W_per_m_K": 7.1, "conductivity_in_100_nm_grains_W_per_m_K": 4.8, "conductivity_by_axis_within_one_100_nm_grain_W_per_m_K": {"a": 5.6, "b": 5.6, "c": 3.1}, "frequency_below_which_heat_is_carried_in_100_nm_grains_cm-1": {"50%": 93, "90%": 180}, "percent_of_heat_by_the_lowest_three_branches_in_100_nm_grains": 61, "lattice_thermal_diffusivity_mm2_per_s": 3.7, "isochoric_heat_capacity_MJ_per_m3_K": 1.84, "heat_carriers": {"median_free_path_nm": 22, "median_speed_km_per_s": 2.4, "median_lifetime_ps": 9.9, "percent_of_heat_capacity_that_carries_half_the_heat": 3.0}, "frequency_below_which_heat_is_carried_cm-1": {"50%": 79, "90%": 174}, "percent_of_heat_by_frequency_cm-1": {"0 to 20": 6, "20 to 40": 19, "40 to 60": 13, "60 to 80": 14, "80 to 100": 14, "100 to 120": 7, "120 to 140": 6, "140 to 160": 8, "160 to 180": 7, "180 to 200": 5, "over 200": 3}, "percent_of_heat_by_branch": {"1": 21, "2": 23, "3": 26, "4": 2, "5": 4, "6": 4, "7 to 18": 20}, "modes_that_carry_the_most_heat": [{"branch": 3, "at": "q = (1/15, 0, 0)", "equivalent_wavevectors": 4, "frequency_cm-1": 28, "speed_km_per_s": 5.3, "lifetime_ps": 61, "percent_of_heat": 3.0}, {"branch": 2, "at": "q = (1/15, 0, 0)", "equivalent_wavevectors": 4, "frequency_cm-1": 17, "speed_km_per_s": 3.2, "lifetime_ps": 140, "percent_of_heat": 2.6}, {"branch": 3, "at": "q = (1/15, 0, 1/9)", "equivalent_wavevectors": 8, "frequency_cm-1": 38, "speed_km_per_s": 5.0, "lifetime_ps": 30, "percent_of_heat": 2.3}, {"branch": 1, "at": "q = (1/15, 0, 1/9)", "equivalent_wavevectors": 8, "frequency_cm-1": 20, "speed_km_per_s": 2.7, "lifetime_ps": 64, "percent_of_heat": 1.5}, {"branch": 1, "at": "q = (0, 0, 1/9)", "equivalent_wavevectors": 2, "frequency_cm-1": 17, "speed_km_per_s": 3.1, "lifetime_ps": 140, "percent_of_heat": 1.2}, {"branch": 2, "at": "q = (0, 0, 1/9)", "equivalent_wavevectors": 2, "frequency_cm-1": 17, "speed_km_per_s": 3.1, "lifetime_ps": 140, "percent_of_heat": 1.2}, {"branch": 3, "at": "q = (0, 0, 1/9)", "equivalent_wavevectors": 2, "frequency_cm-1": 24, "speed_km_per_s": 4.5, "lifetime_ps": 70, "percent_of_heat": 1.2}, {"branch": 2, "at": "q = (1/15, 1/15, 1/9)", "equivalent_wavevectors": 8, "frequency_cm-1": 31, "speed_km_per_s": 3.4, "lifetime_ps": 38, "percent_of_heat": 1.2}], "heat_capacity_weighted_anharmonic_linewidth_percent_of_frequency": 0.57, "cubic_forces_at_classical_thermal_displacements_percent_of_harmonic": 18, "four_phonon_percent_of_heat_carrying_phonons_scattering": 9, "tunnelling_percent_of_conductivity": 1}, "ground_state": {"method": "r²SCAN", "program": "dft", "energy_above_hull_meV_per_atom": 0, "magnetic_order": "antiferromagnetic"}, "notes_on_the_results": {"notes": ["The conductivity would be 13% higher without four-phonon scattering, and 1% lower in the relaxation-time approximation.", "Our own correction for the longest sound waves, which phono3py's mesh samples poorly, gives 8% of the conductivity.", "By the fitted force constants, the lowest optical mode at Γ is 112 cm⁻¹, moving the atoms mostly perpendicular to c, with 69% of its kinetic energy on Ge and 23% on Mn; and the lowest mode of the waves that double the cell, at Z, is 54 cm⁻¹, moving the atoms mostly perpendicular to c, with 48% of its kinetic energy on Ge, 39% on Mn and 13% on Ca.", "A separate calculation of its harmonic spectrum, by frozen waves, found no imaginary mode at its own wavevectors.", "The remaining notes are on the crystal's structure and ground state.", "Calculated moments can open a gap as narrow as this crystal's in one that is really a metal, as r²SCAN's do in TaSe₂, though a real gap may also be wider."]}, "run_times": {"this_property": ["Drawing of randomly displaced supercells: 1 s on 4 vCPUs (AMD EPYC).", "r²SCAN single point, 58 runs (spin-polarised): from 37 s (36 atoms, 24 k-points) to 4.3 min (60 atoms, 48 k-points) on 16 vCPUs, summing to 1.7 h.", "phono3py and FourPhonon, phonon Boltzmann transport with three-phonon scattering and randomly sampled four-phonon processes, after a fit of force constants to given forces (6 atoms, 2,025 three-phonon q-points): 4.6 min on 16 vCPUs (Intel Xeon).", "Together these used 29 vCPU-hours."]}}